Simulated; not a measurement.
{"formula": "LuV0.5Fe0.5O3", "space_group": "Pnma", "property": "random alloy", "of": {"alloy": "LuV1-xFexO3", "x": 0.5}, "method": {"name": "r²SCAN+U (U = 2.5 eV on Fe and 1 eV on V) on a special quasirandom cell of 80 atoms, at 0 K and without the entropy of mixing; the gap is HSE06's without spin–orbit coupling, from that cell's highest filled level to its lowest empty one", "program": "The DFT code, and icet 4.0 for the arrangement", "known_error": "In our tests on 44 magnetic insulators of 3d metals, HSE06 missed the measured gap, mostly an edge of absorption, by 0.7 eV on average, and was usually too wide."}, "notes": ["The gap is that of one small arrangement, whose outermost levels may lie on a few atoms, so it can differ in a larger cell.", "r²SCAN+U can choose the wrong magnetic order for an end member, or give one to a crystal that really has none.", "The distances are means over each shared site's 6 nearest atoms.", "The formation energy is relative to hcp Lu (ferromagnetic in r²SCAN, unlike the real metal; the moments lower that metal by about 25 meV per Lu atom), Fe's fitted energy, V's fitted energy and O₂'s fitted energy."], "values": {"band_gap_eV": 2.17, "mixing_energy_meV_per_atom": 2.6, "interaction_parameter_eV_per_shared_site": 0.053, "formation_energy_eV_per_atom": -3.043, "net_spin_moment_μB_per_atom": 0.0, "mean_sizes_of_spin_moments_in_atomic_spheres_μB": {"Fe": 3.93, "V": 1.44}, "density_g_per_cm3": 8.38, "volume_Å3_per_atom": 10.95, "volume_above_vegards_law_percent": 0.0, "mean_nearest_neighbour_distances_Å": {"V–O": 2.01, "Fe–O": 2.02}}, "structure": {"cell": {"a": 5.596, "b": 7.533, "c": 5.196}, "sites": [["Lu", "4c", 0.0731, 0.25, 0.4777], [{"V": 0.5, "Fe": 0.5}, "4a", 0, 0, 0], ["O", "4c", 0.4516, 0.25, 0.6245], ["O", "8d", 0.1894, 0.5627, 0.6908]], "relaxed_in": "r²SCAN+U", "starting_structure": "one between the relaxed LuVO3 and LuFeO3, both begun in the structure of LuVO3, which is a calculated one from the Materials Project"}, "ground_state": {"method": "r²SCAN+U", "program": "dft", "energy_above_hull_meV_per_atom": 3}, "notes_on_the_results": {"notes": ["The cell's spins were started in the antiferromagnetic order that was found for LuFeO3, with its ions' orbitals filled as in the end members. Another cell, which was started in LuVO3's order, gave a mixing energy of 20.0 meV per atom, at x = 0.5. No other start was tried, so a lower state may exist, and a real alloy's spins may be disordered. The mixing energy is taken from each end member's own lowest state, which for LuVO3 is ferromagnetic.", "The structure is the supercell's average, in LuVO3's symmetry, and the atoms lie up to 0.03 Å from its sites. A learned potential took the relaxation's first steps, and DFT finished it.", "Another structure of this formula, one built by analogy with a form of Tb₂FeVO₆, in space group P2_1/c, lies 3 meV per atom above the crystal, which counts as a tie, and has nearly the same volume."]}, "run_times": {"this_property": ["r²SCAN+U single point, 14 runs (20 atoms): from 8 s (24 k-points, spin-polarised, light settings) to 52 s (180 k-points, spin-polarised) on 4 vCPUs, summing to 6.1 min.", "r²SCAN+U single point, 17 runs (spin-polarised): from 15 s (20 atoms, 54 k-points, light settings) to 63 s (40 atoms, 96 k-points) on 16 vCPUs (AMD EPYC), summing to 8.3 min.", "r²SCAN+U search for the lowest filling of the orbitals, 3 runs (20 atoms, 18 k-points, spin-polarised, light settings): 47 s to 14 min each on 4 vCPUs, summing to 16 min.", "r²SCAN+U relaxation (20 atoms, 90 k-points, spin-polarised, 9 steps): 2.0 min on 4 vCPUs (AMD EPYC 9R45).", "r²SCAN+U relaxation, 2 runs (spin-polarised, 4 steps): 45 s (20 atoms, 192 k-points) and 65 s (40 atoms, 3×3×3 k-mesh) on 16 vCPUs (AMD EPYC).", "r²SCAN+U single point with band energies, 3 runs (20 atoms, 192 k-points, spin-polarised): from 30 s (bands at 7 k-points) to 2.5 min (bands at 74 k-points) on 4 vCPUs, summing to 4.3 min.", "The learned potential PET-OMat, first guess at the structure, which DFT may not use (20 atoms): 10 s on 4 vCPUs (Intel Xeon).", "r²SCAN+U single point, 15 runs (20 atoms): from 11 s (54 k-points, light settings) to 49 s (54 k-points, spin-polarised) on 4 vCPUs (AMD EPYC), summing to 6.5 min.", "r²SCAN+U single point, 17 runs (spin-polarised): from 12 s (40 atoms, 24 k-points, light settings) to 21 min (80 atoms, 48 k-points) on 16 vCPUs (AMD EPYC), summing to 35 min.", "r²SCAN+U relaxation, 5 runs (spin-polarised): from 15 s (20 atoms, 54 k-points, 5 steps) to 18 min (80 atoms, 3×3×3 k-mesh, 5 steps) on 16 vCPUs, summing to 38 min.", "r²SCAN+U single point with band energies, 4 runs (spin-polarised): from 27 s (20 atoms, 200 k-points, bands at 35 k-points) to 9.8 min (80 atoms, 48 k-points, bands at 7 k-points) on 16 vCPUs (AMD EPYC), summing to 17 min.", "The learned potential PET-OMat, relaxations of the shaken end members, with the choice of their supercell (80 atoms): 25 s on 4 vCPUs (Intel Xeon).", "icet and the learned potential PET-OMat, search for a special quasirandom structure, and its relaxation to start DFT from (80 atoms): 32 s on 4 vCPUs (Intel Xeon).", "r²SCAN+U relaxation, unconverged (80 atoms, 3×3×3 k-mesh, spin-polarised, 6 steps): 33 min on 16 vCPUs (AMD EPYC).", "HSE06 single point (80 atoms, 8 k-points, spin-polarised): 9.9 min on 32 vCPUs (AMD EPYC).", "Together these used 43 vCPU-hours.", "Its runs, timed or not, include those on its pure end members."]}}